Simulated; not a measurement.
{"formula": "Rb2S5", "space_group": "P2_12_12_1", "property": "surface energy and band edges", "of": {"face": "(0 1 1)", "termination": "Rb (out of Rb2S2), with half a plane of S at 1.03 Å, RbS2 (out of Rb2S2) at 2.04 Å and S at 2.28 Å beneath it as cut"}, "method": {"name": "r²SCAN+rVV10 on a slab, with HSE06 for the band edges that are marked so", "program": "dft", "known_error": "In our tests on ten faces, ionisation energies were on average 0.4 eV off in HSE06 and 0.8 in r²SCAN, and up to 1.1 and 1.7 too low (MgO), and seven faces' affinities 0.3 and 0.4 eV off on average, and up to 0.9 and 1.2; the surface energy is untested."}, "notes": ["The band edges are the crystal's own, and leave out the face's states in the gap.", "The cut isn't flat, but goes round some atoms.", "The cut breaks 21.3 Rb–S (3.27 to 3.80 Å) bonds per nm², for the two new faces together.", "The slab is bare and stoichiometric. A learned potential (PET-OMat) chose its cut and starting positions, from which r²SCAN+rVV10 relaxed it, with its middle held. A reconstruction may have been missed.", "The remaining notes are on the crystal's structure and ground state.", "The gap in r²SCAN+rVV10 is typically 20 to 30% too narrow, by our tests."], "caution": "The crystal's structure or ground state is in some doubt; see the notes after the results.", "structure": {"cell": {"a": 6.55, "b": 6.832, "c": 17.377}, "sites": [["Rb", "4a", 0.0782, 0.2528, 0.1609], ["Rb", "4a", 0.1113, 0.419, 0.5151], ["S", "4a", 0.0499, 0.7564, 0.1574], ["S", "4a", 0.0584, 0.6123, 0.8043], ["S", "4a", 0.071, 0.3705, 0.8771], ["S", "4a", 0.0883, 0.9211, 0.5233], ["S", "4a", 0.2499, 0.8287, 0.8487]], "relaxed_in": "r²SCAN+rVV10", "starting_structure": "a calculated one from the Materials Project", "slab": {"atoms": 84, "thickness_A": 19.1, "surface_cell": {"a": 6.55, "b": 18.67, "gamma": 90.0}}}, "values": {"surface_energy_J_per_m2": 0.33, "ionisation_energy_eV": 3.65, "electron_affinity_eV": 1.69, "ionisation_energy_hse06_eV": 4.07, "electron_affinity_hse06_eV": 1.34, "gap_at_face_eV": 1.16, "filled_surface_states_above_valence_top_eV": 0.46, "empty_surface_states_below_conduction_bottom_eV": 0.34, "tensile_surface_stress_averaged_over_directions_N_per_m": 0.0, "outer_atoms_move_out_from_slab_middle_A": {"Rb": -0.23}}, "ground_state": {"method": "r²SCAN+rVV10", "program": "dft", "energy_above_hull_meV_per_atom": 0, "magnetic_order": "none"}, "notes_on_the_results": {"notes": ["Another cut of this face gives 0.26 J/m².", "The remaining notes are on the crystal's structure and ground state.", "The crystal's relaxation moved far from the starting structure.", "Learned potentials relaxed some other structures of this formula and put them higher, and DFT didn't calculate them, so one may still be lower."]}, "run_times": {"this_property": ["The learned potential PET-OMat, first guess at the structure, which DFT may not use (28 atoms): 14 s on 4 vCPUs (Intel Xeon).", "The learned potential PET-OMat, screening and relaxations of candidate slabs, 3 runs (at most 128 atoms): from 2.1 min (1 face) to 10 min (13 faces) on 16 vCPUs, summing to 15 min.", "r²SCAN+rVV10 relaxation in a fixed cell, 12 runs (cell with vacuum): from 16 s (28 atoms, 9 k-points, 6 steps) to 2.0 min (84 atoms, 8 k-points, 8 steps) on 16 vCPUs, summing to 11 min.", "r²SCAN+rVV10 single point, 19 runs: from 9 s (28 atoms, 32 k-points) to 76 s (84 atoms, 8 k-points, cell with vacuum) on 16 vCPUs, summing to 10 min.", "r²SCAN+rVV10 single point, 2 runs (28 atoms, 4 k-points, cell with vacuum): 17 s each on 4 vCPUs (AMD EPYC).", "r²SCAN+rVV10 single point with band energies, 6 runs (cell with vacuum): from 47 s (56 atoms, 12 k-points, bands at 16 k-points) to 2.2 min (84 atoms, 8 k-points, bands at 14 k-points) on 16 vCPUs, summing to 9.4 min.", "r²SCAN+rVV10 single point with band energies, 2 runs (28 atoms, bands at 1 k-point): 19 s (12 k-points) and 24 s (18 k-points) on 4 vCPUs (AMD EPYC).", "HSE06 single point with band energies (28 atoms, 18 k-points, bands at 4 k-points): 33 s on 32 vCPUs (AMD EPYC).", "HSE06 single point, 5 runs (cell with vacuum): from 19 s (28 atoms, 4 k-points) to 2.1 min (56 atoms, 3 k-points) on 16 vCPUs (AMD EPYC), summing to 5.2 min.", "Together these used 14 vCPU-hours.", "These runs were for 6 cuts of its faces together."]}}